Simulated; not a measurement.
{"formula": "Hf3Ni2Rh", "space_group": "Cmmm", "property": "plasma frequency and Fermi velocity", "method": {"name": "r²SCAN", "program": "The DFT code and BoltzTraP2 26.3.1", "known_error": "In our tests on 28 metals, its plasma frequencies missed the measured ones by 13% in the median and were mostly too high, most of all in the magnets Fe and FeSn, at 1.7 and 2.6 times the measured."}, "notes": ["BoltzTraP2 interpolated the bands from 880 irreducible k-points. The sums over the Fermi surface are at 300 K, without spin–orbit coupling. The plasma frequency is Drude's, unscreened. All electrons are taken to have one mean free path λ, which isn't calculated. Correlations that make electrons heavier are left out."], "structure": {"cell": {"a": 4.444, "b": 13.844, "c": 3.18}, "sites": [["Hf", "2a", 0, 0, 0], ["Hf", "4i", 0, 0.3275, 0], ["Ni", "4j", 0, 0.1518, 0.5], ["Rh", "2c", 0.5, 0, 0.5]], "relaxed_in": "r²SCAN", "starting_structure": "a calculated one from the Alexandria database"}, "values": {"plasma_frequency_eV": 4.29, "rms_fermi_velocity_1e5_m_per_s": 4.17, "resistivity_times_mean_free_path_1e-16_ohm_m2": 11.7, "lowest_plasma_frequency_eV": 3.15, "highest_plasma_frequency_eV": 5.53, "resistivity_times_mean_free_path_along_best_axis_1e-16_ohm_m2": 7.33, "resistivity_times_mean_free_path_along_worst_axis_1e-16_ohm_m2": 20.4}, "ground_state": {"method": "r²SCAN", "program": "dft", "energy_above_hull_meV_per_atom": 92, "magnetic_order": "none"}, "notes_on_the_results": {"notes": ["The plasma frequency is 5.53 eV along c, 3.83 along a and 3.15 along b, with a root mean square of 4.29. On their own k-mesh, these sums have 0.66 states per eV and atom at the Fermi level.", "The resistivity times λ is 7.33 × 10⁻¹⁶ Ω m² along c, 14.0 along a and 20.4 along b, with a harmonic mean of 11.7."]}, "run_times": {"this_property": ["r²SCAN single point with band energies, 3 runs (6 atoms, 432 k-points): from 19 s (bands at 149 k-points) to 33 s (bands at 320 k-points) on 4 vCPUs, summing to 80 s.", "r²SCAN single point with band energies, 2 runs (6 atoms, 432 k-points): 7 s (bands at 351 k-points) and 13 s (bands at 880 k-points) on 16 vCPUs (AMD EPYC).", "BoltzTraP2, band interpolation and Boltzmann transport, 3 runs (6 atoms, 6 bands): from 4 s (149 irreducible k-points) to 8 s (880 irreducible k-points) on 4 vCPUs (AMD EPYC), summing to 17 s.", "Together these used 12 vCPU-minutes."]}}